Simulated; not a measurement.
{"formula": "BaSr7Nb8O24", "space_group": "Pm-3m", "property": "optical response and colour of a metal", "method": {"name": "r²SCAN", "program": "dft", "known_error": "In our tests on 21 metals, its reflectance near 633 nm missed the measured one by 4 percentage points in the median, but by 19 to 28 in copper, TiN and AuAl₂, and in an earlier test by 38 in VN."}, "notes": ["The spectrum is that of independent particles, without local fields or spin–orbit coupling. The free electrons' damping isn't calculated, but taken as 0.1 eV. The transitions between bands are smeared by 0.1 eV, and their lifetimes, which would smooth peaks and dips, are left out.", "A reflectance is a flat surface's at normal incidence, and the colour is that of its mirror reflection in daylight. They and ε are means over polarisations. The film is free-standing and has that mean ε, and the sunlight is AM1.5G. The sphere is far smaller than the wavelength, and a value for a range is a mean over photon energy. The dip is the lowest clear local minimum from 390 to 750 nm, and its place is only rough.", "Correlation, which makes the electrons of a narrow d band heavier, is left out, so the real plasma energies are probably lower.", "The lowest plasmon is taken as the first energy at which ε₁ rises through zero with an ε₂ under 2, or under 5 if that zero is sharp. The strongest peak of energy loss can lie far higher."], "values": {"unscreened_plasma_energy_of_free_electrons_eV": 4.73, "lowest_plasmon_eV": 2.22, "interband_onset_eV": null, "width_of_clear_window_above_plasmon_eV": 0.53, "reflectance_percent": {"450 nm": 6, "550 nm": 16, "633 nm": 83, "650 nm": 85}, "permittivity_at_633_nm": {"ε1": -1.5, "ε2": 0.3}, "dip_in_reflectance": {"wavelength_nm": 510, "reflectance_percent": 0}, "interband_ε2": {"0.5 eV": 1.3, "0.75 eV": 0.35, "1 eV": 0.14, "1.25 eV": 0.06, "1.5 eV": 0.03, "2 eV": 0.01, "3 eV": 0.71, "5 eV": 1.4}, "plasmonic_quality_−ε1/ε2_at_633_nm": 5.0, "colour_CIELAB": {"L*": 65, "a*": 51, "b*": 67, "C*": 85}, "sunlight_absorbed_by_an_opaque_piece_percent": 34, "daylight_through_a_10_nm_film_percent": 97, "absorption_of_a_small_sphere_in_water_um2_per_um3": {"400 to 700 nm": 14, "700 to 1350 nm": 52}, "mean_interband_ε2_from_800_to_2500_nm": 0.26}, "structure": {"cell": {"a": 8.092}, "sites": [["Ba", "1a", 0, 0, 0], ["Sr", "1b", 0.5, 0.5, 0.5], ["Sr", "3c", 0, 0.5, 0.5], ["Sr", "3d", 0.5, 0, 0], ["Nb", "8g", 0.2509, 0.2509, 0.2509], ["O", "12i", 0, 0.2529, 0.2529], ["O", "12j", 0.5, 0.2508, 0.2508]], "relaxed_in": "r²SCAN", "starting_structure": "a guess, made by putting other elements into another crystal's structure, and relaxing or resizing it with learned potentials"}, "ground_state": {"method": "r²SCAN", "program": "dft", "energy_above_hull_meV_per_atom": 3, "magnetic_order": "none"}, "notes_on_the_results": {"notes": ["With the transitions between bands, the lowest plasmon lies at 2.22 eV, where the mean ε₁ rises through zero and ε₂, with the free electrons' part, is 0.21.", "Up to 8 eV, the mean ε₂ of the transitions between bands has local peaks of 1.1 at 2.8 eV and 6.8 at 6.3 eV. It is already over 1 at 0.3 eV, the lowest energy that is looked at, so no onset is given. But it falls under 1 higher up. Counting only energies below 5 eV, it stays there longest from 0.54 eV, and that stretch ends at 2.75 eV. It stays under 1 from the plasmon up to 2.75 eV, which is a clear window of 0.53 eV.", "Between 0.5 and 5 eV, a small sphere of it in water absorbs with its most prominent peak at 1.71 eV, where its cross-section for each volume is 398 μm² per μm³ and ε is −3.6 + 0.46i. The sphere's plasmon needs ε₁ near −3.5 and a small ε₂."]}, "run_times": {"this_property": ["r²SCAN single point with independent-particle optics (40 atoms, 108 k-points, 411 bands, k·p interpolation between the k-points): 1.8 min on 16 vCPUs (Intel Xeon)."]}}